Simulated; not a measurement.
{"formula": "RbCeRuH6", "space_group": "F-43m", "property": "magnetic ground state among collinear orders", "method": {"name": "r²SCAN", "program": "dft", "known_error": "On compounds of Ce, Yb and the actinides in our tests, it told rightly whether a magnet has a net moment or is an antiferromagnet in 29 of 41, and gave moments to 30 of 43 that have no magnetic order."}, "notes": ["The moments are spins alone, and a site's is that within a sphere whose radius is about 0.4 of its atom's shortest bond.", "r²SCAN leaves the 4f electron of trivalent Ce at the Fermi level, which can make an insulator a metal. A partly filled 4f shell has several states in r²SCAN, and a calculation can end in one that is up to 0.1 eV per atom above the lowest.", "The moment on Ce is the spin alone, without the orbital moment, which opposes the spin and is usually larger."], "caution": "Some of these results are doubtful; see the notes after them.", "structure": {"cell": {"a": 7.646}, "sites": [["Rb", "4a", 0, 0, 0], ["Ce", "4b", 0.5, 0.5, 0.5], ["Ru", "4c", 0.25, 0.25, 0.25], ["H", "24g", 0.0252, 0.25, 0.25]], "relaxed_in": "r²SCAN", "starting_structure": "a calculated one, made by putting other elements into a structure from the Materials Project or the Crystallography Open Database and relaxing it with the learned potential PET-OMat"}, "values": {"magnetic_order": "ferromagnetic", "kind_of_order_is_decided_in_this_method": false, "net_moment_μB_per_formula_unit": 1.0, "magnetisation_T": 0.1, "site_moments_μB": {"Ce": 0.98}, "list_of_orders": [{"order": "parallel spins", "energy_meV_per_magnetic_atom": 0}, {"order": "spins opposed in half of the Ce–Ce pairs at 5.41 Å", "energy_meV_per_magnetic_atom": 0.3}, {"order": "spins opposed in 2/3 of the Ce–Ce pairs at 5.41 Å", "energy_meV_per_magnetic_atom": 0.4}, {"order": "no moments", "energy_meV_per_magnetic_atom": 689}]}, "ground_state": {"method": "r²SCAN", "program": "dft", "energy_above_hull_meV_per_atom": 24}, "notes_on_the_results": {"notes": ["By their coarse meshes of k-points, the list's energies can be several meV off.", "The lowest orders that were compared lie within 1 meV per magnetic atom of each other, so in this method the crystal would order only below about 10 K, if at all, unless other pairs of spins couple more strongly.", "The magnetic order is undecided, since the lowest states are too close to rank with confidence. One of them has opposed spins and no net moment, and the values are for another.", "This is the lowest state found from four collinear starts. The list's distances and energies, per Ce, are from rougher runs with fewer k-points, on the structure relaxed from parallel spins. With the full k-points, and relaxed only where that promised a gain, the best other state lies 0.3 meV per Ce higher. In the list, the state at +689 is a metal.", "Beside the open 4f shell of trivalent Ce, the gap in r²SCAN usually opens at the 4f levels, and one of this size was typically a third of HSE06's in our tests."]}}